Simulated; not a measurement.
{"formula": "Ti3CrGa2C2", "space_group": "P3m1", "property": "orbital make-up of the electronic states", "method": {"name": "r²SCAN, with Löwdin's projections of the states", "program": "our DFT code", "known_error": "In our tests on 61 crystals, our DFT code and VASP agreed within 0.05 eV on a centre and 1 point on a share nine times in ten, but another choice of orbitals often changes a share by 10 to 60% of itself, and typically moves a centre by 0.1 eV, or by 0.3 for an early metal's d and 0.7 for a metal's p."}, "notes": ["Our DFT code projects the states on free atoms' orbitals, made orthogonal by Löwdin's method, and our own script averages over energy, so counts and shares are approximate.", "A shell's centre is the mean energy of the middle 80% of its filled states, over all its element's atoms, and its marks are the means around their 10% and 90% points. Its count includes its share of the bonds, so a formally empty shell has one too.", "Energies are from the Fermi level, and states are counted down to −17 eV. A shell may have gaps between its marks, so its centre is a mean and needn't be a level. Weight in a distant band can pull a mark far out, and the centre too.", "Densities of states are of both spins, and are converged to about 5%, except beside narrow peaks and in dips. Those at the Fermi level are averaged over about 0.1 eV, so beside a steep edge they take in its tail.", "The rest of the states lies in shells that aren't named, such as most elements' outer s, or in no orbital, as between the atoms. Most metals' empty p shells aren't projected on, so their neighbours' counts and shares take in part of that weight.", "The remaining notes are on the crystal's structure and ground state.", "r²SCAN puts the magnetic metals Cr, Fe and Co too low in energy beside many of their compounds, so one that has been made can seem unstable, most of all where that element is among its competing phases.", "r²SCAN can give a metal moments that are too large, or that the real one lacks, and can choose the wrong order."], "caution": "The crystal's structure or ground state is in some doubt; see the notes after the results.", "values": {"filled_shells": {"Ti 3d": {"electrons_per_atom": 2.8, "centre_eV": -2.47, "lower_mark_eV": -6.7, "upper_mark_eV": -0.5}, "Cr 3d": {"electrons_per_atom": 5.0, "centre_eV": -2.53, "lower_mark_eV": -5.9, "upper_mark_eV": -0.6}, "Ga 4s": {"electrons_per_atom": 1.2, "centre_eV": -6.09, "lower_mark_eV": -8.9, "upper_mark_eV": -2.7}, "Ga 4p": {"electrons_per_atom": 2.3, "centre_eV": -2.81, "lower_mark_eV": null, "upper_mark_eV": -0.9}, "C 2p": {"electrons_per_atom": 3.3, "centre_eV": -3.85, "lower_mark_eV": -5.4, "upper_mark_eV": -2.3}}, "states_at_the_fermi_level_per_eV_per_atom": 0.33, "mean_states_per_eV_per_atom_in_ranges_from_the_fermi_level": {"−1.5 to 0 eV": 0.54, "−0.3 to 0 eV": 0.32, "0 to 0.3 eV": 0.4, "0 to 1.5 eV": 0.55}, "shares_at_the_fermi_level_percent": {"Ti 3d": 57, "Cr 3d": 27, "Ga 4p": 10, "C 2p": 3, "Ga 4s": 1, "the rest": 3}, "states_at_the_fermi_level_per_eV_per_atom_of_its_element": {"Ti 3d": 0.5, "Cr 3d": 0.7, "Ga 4s": 0.016, "Ga 4p": 0.13, "C 2p": 0.034}}, "structure": {"cell": {"a": 3.033, "c": 13.107}, "sites": [["Ti", "1a", 0, 0, 0], ["Ti", "1a", 0, 0, 0.3347], ["Ti", "1b", "1/3", "2/3", 0.5107], ["Cr", "1b", "1/3", "2/3", 0.8339], ["Ga", "1a", 0, 0, 0.6774], ["Ga", "1b", "1/3", "2/3", 0.1674], ["C", "1c", "2/3", "1/3", 0.4222], ["C", "1c", "2/3", "1/3", 0.9119]], "relaxed_in": "r²SCAN", "starting_structure": "a calculated one, made by putting other elements into a structure from the Materials Project or the Crystallography Open Database and relaxing it with the learned potential PET-OMat"}, "ground_state": {"method": "r²SCAN", "program": "our DFT code", "energy_above_hull_meV_per_atom": 65, "magnetic_order": "antiferromagnetic"}, "notes_on_the_results": {"notes": ["Part of Ga 4p lies far down, among the s bands, which pull its lower mark down to −7.4 eV, so that isn't given as a value.", "Within 1.5 eV of the Fermi level the density of states, per eV and atom and averaged over about 0.1 eV, is highest (0.90) at −1.35 eV. It stays above half of that from −2.33 to −0.58 eV, which reaches beyond those 1.5 eV. Within 1.5 eV of the Fermi level it is lowest (0.31) at −0.10 eV.", "The remaining notes are on the crystal's structure and ground state.", "A non-collinear magnetic order, of which none was calculated, is likely to be lower.", "In its magnetic order, a distortion shifts atoms by up to 0.01 Å, which is averaged out in the structure that is given."]}, "run_times": {"this_property": ["Our DFT code, r²SCAN single point with density of states (32 atoms, 126 k-points, 715-point k-mesh for the density of states, spin-polarised): 19 min on 16 vCPUs (AMD EPYC)."]}}